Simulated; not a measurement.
{"formula": "WMoTe4", "space_group": "Cmm2", "property": "piezoelectric response", "method": {"name": "r²SCAN+rVV10, from the Berry phases and stresses of strained cells, the Born charges and the vibrations at Γ, at 0 K, with the response to a field in r²SCAN", "program": "dft", "known_error": "In our tests of r²SCAN on three crystals like wurtzite, d₃₃ was 2 to 20% from the measured one, and a soft crystal's coefficients, or those whose electrons' and atoms' parts largely cancel, can be much further off."}, "notes": ["The coefficients are the independent ones of one domain, in Voigt's notation, with x along a and y in the plane of a and b. e is for a held strain, and d for a free crystal. Both change sign in the inverted crystal.", "The values leave out spin–orbit coupling.", "The remaining notes are on the crystal's structure and ground state.", "Without spin–orbit coupling, a narrow gap in r²SCAN+rVV10 of a compound of Sb, Te, Hg or Tl can be too wide as well as too narrow.", "With spin–orbit coupling a gap in r²SCAN+rVV10 is usually too narrow, so it needn't be nearer the real one than the gap without."], "caution": "Some of these results are doubtful; see the notes after them.", "structure": {"cell": {"a": 3.553, "b": 14.522, "c": 6.121}, "sites": [["W", "2a", 0, 0, 0], ["Mo", "2b", 0, 0.5, 0.4983], ["Te", "4e", 0, 0.1238, 0.3332], ["Te", "4e", 0, 0.3766, 0.8327]], "relaxed_in": "r²SCAN+rVV10", "starting_structure": "a calculated one from the Open Quantum Materials Database"}, "values": {"largest_longitudinal_e_C_per_m2": null, "largest_longitudinal_d_pC_per_N": null, "largest_shear_d_pC_per_N": null, "size_of_hydrostatic_d_pC_per_N": null, "largest_longitudinal_g_mV_m_per_N": null, "largest_thickness_coupling_k2_percent": null, "largest_shear_thickness_coupling_k2_percent": null, "largest_clamped_film_e31f_C_per_m2": null, "largest_harvesting_figure_GPa": null, "e_C_per_m2": null, "d_pC_per_N": null}, "ground_state": {"method": "r²SCAN+rVV10", "program": "dft", "energy_above_hull_meV_per_atom": 25, "magnetic_order": "none"}, "notes_on_the_results": {"notes": ["No reliable coefficients were found. With the atoms free, the lowest eigenvalue of the elastic constants, which counts a shear's constant twice, is −15.7 GPa, and still −12.0 GPa with the vibrations and strains stiffened by their likely error, so in this method the structure is mechanically unstable. The lowest eigenvalue belongs to the strain ε₄, with x along a and y in the plane of a and b. What the strained cells gave in r²SCAN+rVV10 follows. Those numbers are for a cell that is held in this shape, and don't count as results. Elastic constants, with the atoms free and no field: C₁₁ = 130, C₁₂ = 16.3, C₁₃ = 29.5, C₂₂ = 37.2, C₂₃ = 7.0, C₃₃ = 130, C₄₄ = −7.9, C₅₅ = 51.2 and C₆₆ = 22.4 GPa. Piezoelectric stress coefficients, with x along a and y in the plane of a and b: e₁₅ = 0.51, e₂₄ = −0.05, e₃₁ = 0.54, e₃₂ = 0.05 and e₃₃ = −0.50 C/m².", "The remaining notes are on the crystal's structure and ground state.", "Another structure of this formula, one from Alexandria in space group Cm, lies 16 meV per atom below the crystal."]}, "run_times": {"this_property": ["r²SCAN+rVV10 finite-difference Γ-point phonons with their ground state (6 atoms, 160 k-points): 35 s on 16 vCPUs (AMD EPYC).", "r²SCAN DFPT permittivity and Born charges with their ground state (6 atoms, 160 k-points, further k-points of its own for the field's response): 25 s on 16 vCPUs (AMD EPYC).", "r²SCAN+rVV10 single point with Berry-phase polarisation (6 atoms, 600 k-points): 13 s on 4 vCPUs (AMD EPYC).", "r²SCAN+rVV10 single point with Berry-phase polarisation, 6 runs (6 atoms, 600 k-points): 9 to 16 s each on 16 vCPUs (AMD EPYC), summing to 72 s.", "Together these used 36 vCPU-minutes."]}}